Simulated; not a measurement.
{"formula": "MgPdAg", "space_group": "P6_3/mmc", "property": "optical response and colour of a metal", "method": {"name": "r²SCAN", "program": "dft", "known_error": "In our tests on 21 metals, its reflectance near 633 nm missed the measured one by 4 percentage points in the median, but by 19 to 28 in copper, TiN and AuAl₂, and in an earlier test by 38 in VN."}, "notes": ["The spectrum is that of independent particles, without local fields or spin–orbit coupling. The free electrons' damping isn't calculated, but taken as 0.1 eV. The transitions between bands are smeared by 0.1 eV, and their lifetimes, which would smooth peaks and dips, are left out.", "A reflectance is a flat surface's at normal incidence, and the colour is that of its mirror reflection in daylight. They and ε are means over polarisations. The film is free-standing and has that mean ε, and the sunlight is AM1.5G. The sphere is far smaller than the wavelength, and a value for a range is a mean over photon energy. The dip is the lowest clear local minimum from 390 to 750 nm, and its place is only rough.", "r²SCAN puts the filled d bands of Ag too high, so any transitions from them begin too low, in a true metal by some tenths of an eV.", "The lowest plasmon is taken as the first energy at which ε₁ rises through zero with an ε₂ under 2, or under 5 if that zero is sharp."], "values": {"unscreened_plasma_energy_of_free_electrons_eV": 7.8, "least_unscreened_plasma_energy_over_polarisations_eV": 7.55, "polarisation_of_plasmon_and_onset": "none, as they are those of the mean ε", "lowest_plasmon_eV": null, "interband_onset_eV": null, "reflectance_percent": {"450 nm": 50, "550 nm": 58, "633 nm": 83, "650 nm": 86}, "permittivity_at_633_nm": {"ε1": -10, "ε2": 3.4}, "dip_in_reflectance": {"wavelength_nm": 490, "reflectance_percent": 47}, "interband_ε2": {"0.5 eV": 38, "0.75 eV": 14, "1 eV": 6.2, "1.25 eV": 3.5, "1.5 eV": 2.4, "2 eV": 2.8, "3 eV": 8.2, "5 eV": 2.6}, "plasmonic_quality_−ε1/ε2_at_633_nm": 3.0, "colour_CIELAB": {"L*": 83, "a*": 14, "b*": 13, "C*": 19}, "sunlight_absorbed_by_an_opaque_piece_percent": 20, "daylight_through_a_10_nm_film_percent": 55, "width_of_hyperbolic_range_eV": 0.0, "absorption_of_a_small_sphere_in_water_um2_per_um3": {"400 to 700 nm": 32, "700 to 1350 nm": 1.2}, "mean_interband_ε2_from_800_to_2500_nm": 10}, "structure": {"cell": {"a": 4.548, "c": 5.507}, "sites": [["Mg", "2c", "1/3", "2/3", 0.25], ["Pd", "2d", "1/3", "2/3", 0.75], ["Ag", "2a", 0, 0, 0]], "relaxed_in": "r²SCAN", "starting_structure": "a calculated one from the Alexandria database"}, "ground_state": {"method": "r²SCAN", "program": "dft", "energy_above_hull_meV_per_atom": 81, "magnetic_order": "none"}, "notes_on_the_results": {"notes": ["The free electrons' plasma energy is 7.80 eV (7.6 across c and 8.3 along c). The mean ε₁ first rises through zero at 6.54 eV, but with an ε₂ of 2.3 that is too damped to count as a plasmon. With such a loss a zero counts only if its width is under a fifth of its energy, and this one's width is 2.97 eV. The mean ε has no plasmon up to 24 eV.", "Up to 8 eV, the mean ε₂ of the transitions between bands has a local peak of 8.2 at 2.8 eV. It is already over 1 at 0.3 eV, the lowest energy that is looked at, so no onset is given.", "Between 0.5 and 5 eV, a small sphere of it in water absorbs with its most prominent peak at 4.56 eV, where its cross-section for each volume is 127 μm² per μm³ and ε is −2.1 + 3.0i. The sphere's plasmon needs ε₁ near −3.5 and a small ε₂.", "From 6.50 eV to 6.57 eV, ε₁ is negative for one polarisation and positive for another. But to count as hyperbolic it has to be larger in size than ε₂ in both, and no such range is 0.05 eV wide. Within that stretch it comes nearest at 6.53 eV, where ε is −0.06 + 2.4i across c and 0.07 + 2.1i along c."]}, "run_times": {"this_property": ["r²SCAN single point with independent-particle optics (6 atoms, 800 k-points, 91 bands, k·p interpolation between the k-points): 74 s on 4 vCPUs (Intel Xeon)."]}}